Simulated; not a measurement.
{"formula": "AcNiSi3", "space_group": "I4mm", "property": "electric field gradients and quadrupole couplings", "method": {"name": "r²SCAN", "program": "our DFT code", "known_error": "In our tests on 74 crystals, 83 quadrupole couplings of various elements lay typically 10% from the measured ones, and within 25% four times in five, though small ones can be far off."}, "notes": ["The gradients are for atoms at rest. Vzz is the tensor's principal value of largest size. A coupling is the size of eQVzz/h, for the isotope's tabulated quadrupole moment Q (Stone, IAEA, INDC(NDS)-0833, 2021). A site's number counts its element's sites in the structure's order.", "The gradient at Ni is less sure than the known error says. In our repeats of gradients over 0.3 × 10²¹ V/m² that passed our other checks, our DFT code's and VASP's sizes differed by over a quarter at 17 of 48 sites of Ni and 12 of 44 of Ir, against 4% of all others.", "We haven't compared a gradient at Ac with measurement, so the known error doesn't cover it.", "The values leave out spin–orbit coupling."], "caution": "Some of these results are doubtful; see the notes after them.", "structure": {"cell": {"a": 4.318, "c": 9.63}, "sites": [["Ac", "2a", 0, 0, 0], ["Ni", "2a", 0, 0, 0.3484], ["Si", "2a", 0, 0, 0.602], ["Si", "4b", 0, 0.5, 0.2465]], "relaxed_in": "r²SCAN", "starting_structure": "a calculated one from the Alexandria database"}, "values": {"sites": {"Ac": {"Vzz_1e21_V_per_m2": 7.75, "asymmetry": 0.0}, "Ni": {"Vzz_1e21_V_per_m2": -0.8, "asymmetry": 0.0, "Vzz_axis": "along c (towards a neighbouring Si)", "isotope": "61Ni", "quadrupole_coupling_size_MHz": 3.12, "highest_NQR_line_MHz": 1.56}, "Si1": {"Vzz_1e21_V_per_m2": -1.39, "asymmetry": 0.0}, "Si2": {"Vzz_1e21_V_per_m2": 4.28, "asymmetry": 0.41}}}, "ground_state": {"method": "r²SCAN", "program": "our DFT code", "energy_above_hull_meV_per_atom": 0, "magnetic_order": "none"}, "notes_on_the_results": {"notes": ["By Löwdin's projections, Ni's d orbitals hold 8.85 electrons, and dxy + dx²−y² − (dxz + dyz)/2 − dz² is −0.05, with z along the axis of Vzz. These counts move charge from anions to cations, so they compare only between sites with like neighbours, and to about 0.03 electron. A positive imbalance makes Vzz more positive, but uneven p orbitals, which aren't counted, often outweigh it.", "At Ac, Si1 and Si2, a coarser mesh of k-points may change the gradient by up to a quarter, or by 0.04 × 10²¹ V/m² where it is small."]}, "run_times": {"this_property": ["Our DFT code, r²SCAN single point with electric field gradients, 2 runs (5 atoms): 35 s (2,025 k-points) and 99 s (4,500 k-points) on 4 vCPUs (Intel Xeon).", "Our DFT code, r²SCAN single point (5 atoms, 972 k-points): 38 s on 4 vCPUs (Intel Xeon).", "Together these used 11 vCPU-minutes."]}}